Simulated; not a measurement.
{"formula": "MgBeO2", "space_group": "Pna2_1", "property": "doping limits", "method": {"name": "r²SCAN supercells of the charged native defects, at one k-point, corrected for their size, and set against HSE06's band edges", "program": "VASP 6.6.1, with our DFT code for the band edges and the permittivity, and pydefect 0.10.1 for the correction", "known_error": "Where two crystals' limits differed by 0.75 eV or more, the one with the lower value had reached the higher measured carrier density in 26 of 26 p-type pairs, mostly against three oxides, and 36 of 47 n-type ones, and in wide gaps the limits can be too hopeful by 0.7 eV or more."}, "notes": ["The limits are from vacancies of Mg, Be and O; interstitial Mg, Be and O; the antisites O on Mg, O on Be, Mg on O and Be on O. Net charges are in brackets, with any spin. With its electrons paired, each is taken at its usual charges, or, if it has none, at growing charges of both signs, up to one that is too great for it, and beyond 4 only as far as its ions' full charges lead. Unpaired electrons are tried where one of those states has a level for them. A listed state needn't be the defect's stable one anywhere in the gap, and at a high charge may include carriers that the host traps beside it. The supercell has 128 atoms, and its images lie 11.1 Å apart. There, at one mean-value k-point, away from Γ, VASP relaxed 80 defect structures with PBEsol, and then, with r²SCAN, each defect's best at each charge that it held. A relaxation stops, often at its first step in the second functional, once it is predicted to gain under 4 meV more in the first or 8 meV in the second, and that gain is counted. One that runs out of steps may have up to 50 meV left. The size correction (after Kumagai and Oba) uses a static permittivity of 6.5 to 7.8 by axis.", "A limit is the Fermi level at which the first of these native defects costs nothing, and says nothing of whether a dopant dissolves or is shallow.", "The remaining notes are on the crystal's structure and ground state.", "The gap in r²SCAN is typically 20 to 30% too narrow, by our tests."], "caution": "Some of these results are doubtful; see the notes after them.", "values": {"host_band_gap_eV": 6.55, "p_type_limit_above_valence_band_eV": 0.62, "n_type_limit_below_conduction_band_eV": null, "growth_for_these_limits": "the best for each doping", "are_only_lower_bounds": true}, "structure": {"cell": {"a": 5.135, "b": 6.017, "c": 4.679}, "sites": [["Mg", "4a", 0.099, 0.1213, 0], ["Be", "4a", 0.0703, 0.6247, 0.0152], ["O", "4a", 0.0468, 0.5982, 0.3634], ["O", "4a", 0.1083, 0.1504, 0.4261]], "relaxed_in": "r²SCAN", "starting_structure": "a calculated one from the Alexandria database"}, "ground_state": {"method": "r²SCAN", "program": "our DFT code", "energy_above_hull_meV_per_atom": 103, "magnetic_order": "none"}, "notes_on_the_results": {"notes": ["Aligned by the mean electrostatic potential, HSE06's valence-band top lies 0.84 eV below r²SCAN's, and its conduction-band bottom 0.15 eV above r²SCAN's, whose gap is 5.56 eV with the supercell's settings. The chemical potentials are bounded by the crystal's competing phases, calculated in our DFT code with r²SCAN at 0 K, and by O₂ at 1000 K and 1 bar, with free energies from CODATA and the NIST-JANAF tables. Any lower form of its own formula is ignored. These energies put the crystal 103 meV per atom above its competing phases of other formulas, so it is taken as level with them, which narrows the chemical potentials' range or fixes them. No growth is in equilibrium with so unstable a crystal. Its own atoms' chemical potentials are on average 0.10 eV higher than those that are used, and one element's may be many times that, which could shift a limit either way.", "p-type limit: 0.62 eV, counted from the valence-band top into the gap. With the Fermi level there, the O vacancy (2+) costs nothing. This is with chemical potentials, counted from the elements at 0 K, of −4.85 eV for Mg, −4.86 eV for Be and −1.10 eV for O, in equilibrium with O₂ gas at 1000 K and 1 bar, solid BeO from the Materials Project and solid MgO from the Materials Project.", "In that growth, with the Fermi level at the valence-band top, the formation energies, in the order in which the donors would pin it, are −1.23 eV for the O vacancy (2+), −0.97 eV for interstitial Be (2+), −0.23 eV for Be on O (4+), 0.07 eV for interstitial Mg (2+), 0.32 eV for Mg on O (4+), 2.25 eV for Be on O (3+, spin 1/2), 2.26 eV for Mg on O (3+, spin 1/2), 3.35 eV for O on Mg (2+), 2.01 eV for the O vacancy (+, spin 1/2), 4.11 eV for O on Be (2+), 4.81 eV for Be on O (2+), 5.54 eV for Mg on O (2+), 3.62 eV for O on Mg (+, spin 1/2), 4.52 eV for O on Be (+, spin 1/2) and 9.74 eV for Be on O (+, spin 1/2). Around the O vacancy (2+), its 2 nearest Be (at first 1.70 Å away) move about 0.45 Å outwards, and its 2 nearest Mg (at first 1.99 Å away) move by 0.3 to 0.6 Å outwards.", "n-type limit: not settled, since a calculation gave no energy for interstitial O (2−), which might pin first. The structures that did settle put it at 0.40 eV or more, counted from the conduction-band bottom into the gap. With the Fermi level at that value, the Mg vacancy (2−) costs nothing. This is with chemical potentials, counted from the elements at 0 K, of 0.00 eV for Mg, −0.01 eV for Be and −5.95 eV for O, in equilibrium with elemental Mg, solid BeO from the Materials Project and solid MgO from the Materials Project.", "In that growth, with the Fermi level at the conduction-band bottom, the formation energies, in the order in which the acceptors would pin it, are −0.80 eV for the Mg vacancy (2−), 0.62 eV for the Be vacancy (2−), 2.35 eV for O on Mg (4−), 3.60 eV for O on Be (4−), 4.38 eV for O on Mg (3−, spin 1/2), 6.91 eV for Be on O (4−), 5.52 eV for O on Be (3−, spin 1/2), 5.55 eV for Be on O (3−, spin 1/2), 4.81 eV for Be on O (2−), 9.67 eV for Mg on O (4−), 8.27 eV for Mg on O (3−, spin 1/2), 6.78 eV for O on Mg (2−), 3.56 eV for the Mg vacancy (−, spin 1/2), 7.86 eV for O on Be (2−), 8.57 eV for Mg on O (2−), 4.47 eV for the Be vacancy (−, spin 1/2), 4.65 eV for Be on O (−, spin 1/2), 7.92 eV for Mg on O (−, spin 1/2), 10.14 eV for O on Mg (−, spin 1/2) and 11.54 eV for O on Be (−, spin 1/2). Where a defect costs more at a greater charge, by these energies it never takes that charge with the Fermi level in the gap. Around the Mg vacancy (2−), its 4 nearest O (at first 1.93 to 2.00 Å away) move about 0.2 Å outwards.", "HSE06 often falls short in a gap this wide. DD-RSH-CAM, a hybrid whose exact exchange follows the crystal's screening in r²SCAN, puts the band edges 8.7 eV apart, by our DFT code and without spin–orbit coupling. In oxides that is often 0.5 eV or more too wide. With its edges in place of HSE06's, the same defects would give a p-type limit of 2.23 eV. That can't be trusted across so large a difference, but the limits from HSE06 are probably too hopeful.", "O on Mg (4+), O on Mg (3+), O on Be (4+) and O on Be (3+) are left out, since each doesn't hold that charge here, and takes electrons from the valence band or from distant atoms. Whether a defect holds a charge was tested only in PBEsol or r²SCAN, so a state that is left out might be held with the Fermi level between r²SCAN's band edge and HSE06's. The p-type limit lies beyond r²SCAN's own band edge, so such a state could pin the Fermi level sooner.", "A self-trapped hole in the perfect crystal, which isn't counted here, costs nothing with the Fermi level 0.82 eV above the valence-band top, so by this method it pins the Fermi level there first."]}, "run_times": {"this_property": ["Our DFT code, r²SCAN single point (16 atoms, 72 k-points): 13 s on 4 vCPUs (Intel Xeon).", "Our DFT code, HSE06 single point with band energies (16 atoms, 36 k-points, bands at 1 k-point): 20 s on 16 vCPUs (Intel Xeon).", "Our DFT code, r²SCAN single point with band energies (16 atoms, 180 k-points, bands at 4 k-points): 17 s on 4 vCPUs (Intel Xeon).", "Our DFT code, r²SCAN DFPT Γ-point phonons, permittivity and Born charges with their ground state (16 atoms, 72 k-points, further k-points of its own for the field's response): 23 s on 16 vCPUs (AMD EPYC).", "pydefect, finite-size charge corrections, 114 runs: 1 to 3 s each on 4 vCPUs, summing to 4.5 min.", "Our DFT code, r²SCAN DFPT permittivity and Born charges with their ground state (16 atoms, 72 k-points, further k-points of its own for the field's response): 10 s on 16 vCPUs (AMD EPYC).", "Our DFT code, RPA@r²SCAN dielectric matrix at one q-point with its ground state (16 atoms, 4 k-points, 1,297 empty bands, 150 eV screening cutoff): 26 s on 16 vCPUs (Intel Xeon).", "Our DFT code, DD-RSH-CAM single point (16 atoms, 36 k-points): 31 s on 16 vCPUs (Intel Xeon).", "Our DFT code, DD-RSH-CAM's screened stand-in single point with band energies (16 atoms, 36 k-points, bands at 1 k-point): 32 s on 16 vCPUs (Intel Xeon).", "Its runs, timed or not, include those on the perfect crystal, and any on an element, but not those behind its hull of competing phases."]}}